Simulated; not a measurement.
{"formula": "PtTe", "space_group": "R-3m", "property": "phonon-limited electrical resistivity", "method": {"name": "Harmonic phonons and their coupling to the electrons by linear response in PBEsol, with spin–orbit coupling, and then the Boltzmann equation, whose result our own script scales to the converged plasma energy", "program": "dft", "known_error": "In our tests on 16 heavy metals it gave 0.6 to 1.3 times the measured resistivities, and typically 0.85 times."}, "notes": ["The mesh of phonons stands for a supercell 11 Å wide. The electrons' smearing of 0.4 eV, with which the phonons were calculated, can hide a weak charge-density wave. For the sums over the Fermi surface, the phonons and their coupling were interpolated onto a much denser mesh.", "The resistivity that is given without an axis is the inverse of the conductivity's mean over directions, the mean free path is a mean too, and the plasma energy a root mean square.", "In our tests on 19 superconductors, which were without spin–orbit coupling, λ in PBEsol missed the value inferred from experiment by a factor of 1.4 on average.", "It's in PBEsol since the DFT code's linear response in r²SCAN doesn't take spin–orbit coupling."], "caution": "Some of these results are doubtful; see the notes after them.", "structure": {"cell": {"a": 3.964, "c": 20.212}, "sites": [["Pt", "6c", 0, 0, 0.1301], ["Te", "6c", 0, 0, 0.4024]], "relaxed_in": "r²SCAN+rVV10", "starting_structure": "a measured one from the Crystallography Open Database"}, "values": {"resistivity_300K_microohm_cm": 15, "resistivity_by_axis_300K_microohm_cm": {"a": 12, "c": 25}, "resistivity_rise_300K_percent_per_K": 0.35, "resistivity_77K_microohm_cm": 2.9, "resistivity_of_8nm_wire_along_best_of_three_axes_300K_microohm_cm": 24, "current_weighted_mean_free_path_300K_nm": 8.4, "drude_lifetime_300K_fs": 9.8, "electronic_thermal_conductivity_by_wiedemann_franz_300K_W_per_m_K": 50, "plasma_energy_eV": 5.9, "plasma_energy_by_axis_eV": {"a": 6.4, "c": 4.7}, "root_mean_square_fermi_speed_1e6_m_per_s": 0.79, "states_of_both_spins_at_fermi_level_per_eV_per_atom": 0.47, "electron_phonon_coupling_lambda": 0.46, "transport_electron_phonon_coupling": 0.43, "phonon_energy_below_which_half_of_the_transport_coupling_lies_meV": 9.1, "phonon_energy_below_which_half_of_the_resistivity_at_77K_lies_meV": 8.0}, "ground_state": {"method": "r²SCAN+rVV10", "program": "dft", "energy_above_hull_meV_per_atom": 0, "magnetic_order": "none"}, "notes_on_the_results": {"notes": ["The values aren't for the structure given, but for the one to which it relaxes again in PBEsol without dispersion forces or spin–orbit coupling, where its volume is 1.9% smaller.", "In μΩ cm, the resistivity is 1207 times the transport coupling, λ_tr, over the square of the plasma energy in eV, times 0.98 for how fully 300 K excites the phonons, and times 0.99 for the rest: the current favours the states that scatter least, and the bands change within kT of the Fermi level. The rise with temperature and the value at 77 K are by Ziman's formula, which at 77 K lay 10 to 80% above the full Boltzmann equation in our tests.", "The wire is a square one along a, the best of three directions at right angles, whose walls scatter every electron diffusely. Wires in other directions may differ: in our two tests on cubic metals, they gave up to 7% more in NiAl, and about twice as much in ReO₃.", "The mean free path isn't scaled to the converged plasma energy, and its convergence with the mesh for the Fermi surface wasn't checked. With an eighth of the points on the mesh for the Fermi surface, the resistivity comes out 2% lower, and changes by up to 2% along single directions, and the wire's differs by 2%. The full mesh's density of states is within 3% of the converged one. The phonons' own mesh wasn't refined. At q = (0, 0, 1.5) and q = (0.5, 0, 0.5) in the reciprocal axes of the cell that is given, where a distortion would double the primitive cell, the phonons are merely interpolated, so an instability there could be missed.", "The remaining notes are on the crystal's structure and ground state.", "Learned potentials relaxed some other structures of this formula and put them higher, and DFT didn't calculate them, so one may still be lower."]}, "run_times": {"this_property": ["PBEsol single point (4 atoms, 108 k-points): 4 s on 4 vCPUs (AMD EPYC).", "PBEsol relaxation (4 atoms, 500 k-points, 6 steps): 11 s on 4 vCPUs (AMD EPYC).", "PBEsol relaxation (4 atoms, 2,704 k-points, 6 steps): 11 s on 16 vCPUs (AMD EPYC).", "PBEsol+SOC DFPT electron–phonon coupling with its ground state, Boltzmann resistivity and Eliashberg equations (4 atoms, 432 k-points, 16-point q-mesh, 8,192-point fine k- and q-mesh): 51 min on 60 vCPUs (Intel Xeon).", "Together these used 51 vCPU-hours."]}}